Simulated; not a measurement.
{"formula": "Ta3WRu", "space_group": "Cmcm", "property": "Bader charges", "method": {"name": "r²SCAN, with Bader's analysis of the density", "program": "our DFT code", "known_error": "In our tests on over 100 crystals, our DFT code's and VASP's mean charges of an element differed by 0.01 e in the median, and by about 0.3 e at most, in perchlorates, where our DFT code's match a calculation with all the electrons."}, "notes": ["Sites are numbered by element in the order of the structure's list, and are given only where an element's atoms differ by 0.05 e or more.", "A Bader charge is not an oxidation state: in a salt it's usually smaller, and in an alloy it also counts how the atoms share the space.", "Our own script averages the atoms' charges, and gives any maximum of the density on a bond between two like atoms of a non-metal or metalloid to those atoms.", "Electrons between the atoms, as in an electride, count as an atom's unless the density has a maximum there.", "The values leave out spin–orbit coupling."], "values": {"mean_charges_e": {"Ta": 0.7, "W": -0.83, "Ru": -1.28}, "charges_of_unlike_sites_e": {"Ta1": 0.51, "Ta2": 1.01, "Ta3": 0.57}, "mean_basin_volumes_Å3": {"Ta": 15.1, "W": 18.9, "Ru": 18.7}}, "structure": {"cell": {"a": 4.52, "b": 16.231, "c": 4.519}, "sites": [["Ta", "4c", 0, 0.055, 0.25], ["Ta", "4c", 0, 0.2503, 0.25], ["Ta", "4c", 0, 0.4461, 0.25], ["W", "4c", 0, 0.6515, 0.25], ["Ru", "4c", 0, 0.8491, 0.25]], "relaxed_in": "r²SCAN", "starting_structure": "a calculated one from the Alexandria database"}, "ground_state": {"method": "r²SCAN", "program": "our DFT code", "energy_above_hull_meV_per_atom": 0, "magnetic_order": "none"}, "run_times": {"this_property": ["Our DFT code, r²SCAN single point with Bader charges (10 atoms, 512 k-points): 70 s on 4 vCPUs (AMD EPYC)."]}}